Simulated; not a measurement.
{"formula": "Bi2O2IBr", "space_group": "P4mm", "property": "spin–orbit splittings at the band edges", "method": {"name": "r²SCAN with spin–orbit coupling", "program": "dft", "known_error": "In our tests on 11 semiconductors with no atom heavier than tellurium, r²SCAN's split-off energies were typically 5% under the measured ones (in Carrier and Wei, arXiv:cond-mat/0403409), while its gaps are usually too narrow, and its spin splittings have had only one test against measurement (Sakano et al., arXiv:1205.3005)."}, "notes": ["The bands, and so the gap, were made self-consistent with spin–orbit coupling, with no atom moved.", "Coordinates of k are in the reciprocal axes of the conventional cell.", "The remaining notes are on the crystal's structure and ground state.", "The gap in r²SCAN+rVV10 is typically 20 to 30% too narrow, by our tests.", "With spin–orbit coupling a gap in r²SCAN+rVV10 is usually too narrow, so it needn't be nearer the real one than the gap without."], "structure": {"cell": {"a": 3.953, "c": 8.73}, "sites": [["Bi", "1a", 0, 0, 0], ["Bi", "1b", 0.5, 0.5, 0.2823], ["O", "2c", 0.5, 0, 0.1408], ["I", "1a", 0, 0, 0.4939], ["Br", "1b", 0.5, 0.5, 0.8224]], "relaxed_in": "r²SCAN+rVV10", "starting_structure": "a calculated one, made by putting other elements into a structure from the Materials Project or the Crystallography Open Database and relaxing it with the learned potential PET-OMat"}, "values": {"r²SCAN_gap_without_the_coupling_eV": 1.89, "r²SCAN_gap_with_the_coupling_eV": 1.46, "valence_top_at": "near k = (0.5, 0.02, 0.5)", "conduction_bottom_at": "near k = (0.01, 0.01, 0.5)", "valence_spin_splitting_meV": 36, "valence_spin_splitting_coefficient_α_eV_Å": 0.54, "conduction_spin_splitting_meV": 23, "conduction_spin_splitting_coefficient_α_eV_Å": 0.48}, "measured": ["Measured on Bi2IBrO2 (alloy, P4/nmm): band gap 1.81 eV (diffuse-reflectance absorption edge).", "Measured on Bi2BrIO2 (alloy, P4/nmm): band gap 1.86 eV (optical absorption edge)."], "ground_state": {"method": "r²SCAN+rVV10", "program": "dft", "energy_above_hull_meV_per_atom": 4, "magnetic_order": "none"}, "notes_on_the_results": {"notes": ["Without the coupling, neither edge is a threefold level that lies clear of the other bands, so no split-off energy is given.", "Spins at the valence edge: the band's two branches lie 36 meV apart. The edge lies 0.033 Å⁻¹ from R, where time reversal makes them meet, and 5.9 meV higher than the band there. Near R they part by 2αk, with a linear coefficient α of 0.54 eV Å along [0 1 0], 0.15 along [1 0 0], and next to nothing at right angles to both. The spins keep mostly to one axis, along [1 0 0]. Their component along it makes up 94% of their squared length, with each direction of k weighted by its splitting squared. The points that are equivalent to it, or nearly, have other axes, and over them all the share is 50%. Rashba's pattern makes up 73% of the spins' squared length, with the same weights.", "Spins at the conduction edge: the band's two branches lie 23 meV apart. The edge lies 0.023 Å⁻¹ from Z, where time reversal makes them meet, and 4.2 meV lower than the band there. Near Z they part by 2αk, with a linear coefficient α of 0.48 eV Å across [0 0 1] and next to nothing along it. The spins circle round the point at right angles to k, in Rashba's pattern. Their component along any one axis makes up at most 50% of their squared length, with each direction of k weighted by its splitting squared. Rashba's pattern makes up 100% of the spins' squared length, with the same weights."]}, "run_times": {"this_property": ["r²SCAN single point, 2 runs (6 atoms): 6 s (64 k-points) and 7 s (294 k-points) on 4 vCPUs (AMD EPYC).", "r²SCAN single point with band energies, 2 runs (6 atoms, 64 k-points): 7 s (bands at 14 k-points) and 12 s (bands at 65 k-points) on 4 vCPUs (AMD EPYC).", "r²SCAN+SOC single point with band energies (6 atoms, 64 k-points, with a search for the band edges over many further k-points): 14 s on 16 vCPUs (AMD EPYC).", "Together these used 5.9 vCPU-minutes."]}}